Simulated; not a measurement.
{"film": "amorphous In–Ga–Zn oxide (In:Ga:Zn = 2:1:1)", "defect": "one added H", "method": "Plane-wave PAW DFT in VASP 6.6.1, with the potentials In_d, Ga_d_GW, Zn, O and H, at 450 eV, in a periodic amorphous cell of about 72 metal atoms, made self-consistent at the one k-point (¼, ¼, ¼). Each run begins with a rough one in PBEsol, which in a charged cell gives a BRMIX warning, as it starts from neutral atoms. Every run is a single point at a structure that r²SCAN relaxed in our DFT code, in a cell that a learned potential had quenched. A defect's structure is a minimum from a search about one site. It needn't be the lowest there, nor its charge the stable one. The cell has one defect for about 100 O, and a uniform background cancels any charge. Its O are matched to the perfect film's by the least movement, which also names any vacant site, and a distance from the defect is from the nearest of that site and its H. r²SCAN and LAK are meta-GGAs, and HSE06 is a screened hybrid. A shift is a core electron's binding energy, as XPS sees it, less its element's mean in the perfect cell. An initial-state shift has no hole, and is that of the depth of r²SCAN's 1s level, for the metals too. A shift with the hole comes from the cost in total energy of taking an electron from one atom's O 1s, In 3d, Ga 2p or Zn 2p shell and out of the cell, while the valence electrons relax, without spin, and the atoms and the other core electrons are held. That cost less the 1s level's depth is set against its mean over eight O, or two atoms of that metal, drawn at random from the perfect cell, and the difference is added to the initial-state shift. A defect's cell is aligned with the perfect one on the levels of the half of the atoms that lie furthest from the defect. The atoms described are any hydroxyl's O, the nearest metal to any H on metal and, where electrons are trapped, the nearby metal or pair of metals whose spheres gain most s electrons in r²SCAN. Beside an H, those must also match the metals that hold the electrons in our DFT code. If that leaves no O or no metal, the most changed one is added, which is that within 4 Å whose 1s level the defect moves most, up or down. In, Ga and Zn count as bonded to O within 2.65, 2.35 and 2.5 Å, and to H within 2.45, 2.2 and 2.25, and H to O within 1.3.", "film's_making": "The film is modelled by 8 cubic, periodic and stoichiometric cells of 171 atoms, with no surface and no hydrogen of their own. A learned potential cooled each from a melt, at 10 K/ps from 1,900 to 700 K, at no pressure. r²SCAN relaxed the cells to zero pressure, though a cube keeps a shear stress of about 1 GPa, and aged them: it put a vacancy (neutral, and +2) or a proton at each O, or a hydride beside each metal atom, relaxed, undid that and relaxed again, and kept any form that was over 0.04 eV lower with no O–O or metal–metal bond. A wider search can still find lower ones. A sputtered or ALD film isn't made so, and its structure may differ.", "known_errors": "An initial-state shift can have the wrong sign beside a defect: in our first 450 or so defects, r²SCAN's hole added 0.4 to 1.0 eV at a hydroxyl, and took 0.3 to 1.0 eV from a metal with trapped electrons, 0.2 ± 0.1 from a hydride's metal and 0.1 ± 0.2 from an O beside a vacancy. Beside a charged defect that was alone, with no free carriers, the shifts would be roughly 0.2 eV higher for each positive charge and lower for each negative one, which can be 100% of them, and that isn't added. The few drawn atoms leave the zero of the shifts with a hole unsure by about 0.04 eV, or 8% of a shift of 0.5 eV. In five defects' cells, a cutoff of 600 eV or four k-points moved r²SCAN's shifts by at most 0.01 eV, or 2% of their mean size. Between gases, such shifts were within about 5% of those of PySCF with all electrons, though each metal had only two or three gases. No larger cell was tried, and no second code has repeated a film.", "lab_check": "Against hydroxyls' measured O 1s shifts in eight crystalline hydroxides and oxyhydroxides, r²SCAN's were 14% (0.16 eV) off on average, mostly too small, which passes our bar of 25%. LAK's and HSE06's were 12% off. In amorphous InGaZnO₄, ZnGa₂O₄ and ZnAl₂O₄, seven separations of O 1s from a metal's line, less the same in that metal's own oxide, were 92% (0.23 eV) off in r²SCAN, which misses that bar, though the sources themselves scatter by 0.1 to 0.3 eV. The shifts of metal–metal bonds in GaSe and InSe had the right sign and were 33% too small, but are too few for a test. No shift at a vacancy or a hydride was checked.", "series": "XPS shifts: added H atoms in amorphous In–Ga–Zn oxide (In:Ga:Zn = 2:1:1)", "cell": {"name": "cell 4, site 151", "atoms_with_no_defect": "In36 Ga18 Zn18 O99", "side_Å": 13.0, "film's_density_g/cm³": 6.1}, "charge": "−1", "hydrogen_is": "a hydroxyl", "atoms_within_4_Å_of_the_defect_or_described_below,_by_their_numbers_in_this_cell,_xyz_in_Å": "H 171: 0.00 0.00 0.00; O 139: 0.58 0.63 -0.48; O 73: -1.02 -1.67 0.21; Ga 47: 1.73 -0.66 -1.54; O 119: -2.16 1.02 -0.47; Ga 51: -2.51 -0.78 -0.42; O 160: -0.72 1.61 2.05; In 11: 1.07 2.23 1.11; Ga 37: -1.06 2.10 -1.52; O 151: 0.33 -1.71 -2.19; O 154: 2.64 -1.22 0.02; O 74: 0.72 -1.55 2.60; Ga 40: -0.14 -3.03 -0.80; Zn 68: -0.91 -2.38 1.98; O 112: -1.01 0.85 -3.12; O 149: 0.64 2.91 -1.94; O 117: 2.99 1.98 0.12; In 2: -2.44 2.38 1.26; Ga 41: 2.37 2.27 -1.57; O 155: 2.35 0.79 -2.68; Zn 58: -1.10 -1.11 -3.37; O 150: -2.68 -1.47 -2.16; O 129: 1.83 1.40 2.98; In 28: 2.30 -2.62 1.76; O 158: -1.56 3.63 -0.29; O 92: 0.63 -3.85 0.87; In 33: 0.16 4.89 0.42", "about_this_form": ["This form is a minimum in r²SCAN, but not in HSE06. Relaxing it in HSE06 in our DFT code led to another structure, with a move of 0.9 Å and a formation energy about 0.1 eV lower. All values here, HSE06's included, are at r²SCAN's structure.", "In r²SCAN this form's highest filled level lies over the conduction edge or within 0.3 eV of it, so in a larger cell the band may take its electrons.", "Its H is bonded as at charge +1, and metals nearby trap the two further electrons. Except in Ga-rich films with no In, such forms nearly always lie over their site's form at +1 in HSE06, even with the Fermi level at the conduction edge."], "atoms": [{"line": "O 1s of atom 139", "is": "a hydroxyl's O", "neighbours_(and_how_many_O_each_metal_has)": "Ga at 2.03 Å (5 O), In at 2.30 Å (4 O); H at 0.980 Å", "from_the_defect_Å": 0.98, "in_the_perfect_film": "Ga at 2.00 Å (5 O), Ga at 2.03 Å (5 O), Ga at 2.07 Å (6 O), In at 2.14 Å (6 O)", "moved_from_there_Å": 0.49, "initial-state_shift_in_r²SCAN_eV": 0.47, "of_which_the_change_from_the_perfect_film_eV": 0.44, "shift_with_the_hole_eV": {"r²SCAN": 1.14, "LAK": 1.27, "HSE06": 1.11}}, {"line": "In 3d of atom 11", "is": "a metal with a share of the trapped electrons", "neighbours": "O at 2.11, 2.18, 2.18 and 2.30 Å; nearest metal In at 2.89 Å", "from_the_defect_Å": 2.71, "in_the_perfect_film": "O at 2.06, 2.14, 2.18, 2.21, 2.21 and 2.56 Å; nearest metal Ga at 3.09 Å", "moved_from_there_Å": 2.02, "s_electrons_gained_in_r²SCAN": 0.14, "initial-state_shift_in_r²SCAN_eV": 0.22, "of_which_the_change_from_the_perfect_film_eV": 0.06, "shift_with_the_hole_eV": {"r²SCAN": -0.34, "LAK": -0.38, "HSE06": -0.41}}, {"line": "In 3d of atom 33", "is": "a metal with a share of the trapped electrons", "neighbours": "O at 2.19, 2.20, 2.23 and 2.25 Å; nearest metal In at 2.89 Å", "from_the_defect_Å": 4.91, "in_the_perfect_film": "O at 2.07, 2.11, 2.13, 2.16 and 2.40 Å; nearest metal Ga at 3.11 Å", "moved_from_there_Å": 0.54, "s_electrons_gained_in_r²SCAN": 0.09, "initial-state_shift_in_r²SCAN_eV": 0.12, "of_which_the_change_from_the_perfect_film_eV": -0.43, "shift_with_the_hole_eV": {"r²SCAN": -0.46, "LAK": -0.51, "HSE06": -0.52}}], "other_atoms_within_4_Å": {"columns": "the atom (and its neighbours), its distance from the defect in Å, its initial-state shift in r²SCAN, and the change in that from the perfect film, in eV", "rows": ["O 73 (Ga2Zn, was InGa2Zn) 1.97 -0.12 -0.72", "Ga 47 (5 O) 2.41 0.18 -0.08", "O 119 (InGa2) 2.43 -0.47 -0.03", "Ga 51 (4 O) 2.66 -0.28 -0.15", "O 160 (In3) 2.70 -0.47 -0.16", "Ga 37 (5 O, was 6 O) 2.80 0.11 0.05", "O 151 (Ga3Zn, was Ga2Zn) 2.80 0.11 0.07", "O 154 (In3Ga) 2.91 0.05 -0.39", "O 74 (InGaZn, was In2GaZn) 3.12 -0.28 -0.89", "Ga 40 (5 O) 3.13 -0.11 -0.34", "Zn 68 (5 O) 3.23 -0.34 -0.46", "O 112 (Ga2Zn2) 3.39 0.34 -0.07", "O 149 (InGa2Zn, was In2Ga2) 3.55 0.27 -0.07", "O 117 (In2Ga) 3.59 0.36 0.40", "In 2 (6 O) 3.64 -0.71 0.03", "Ga 41 (4 O, was 5 O) 3.64 0.40 0.43", "O 155 (InGa2Zn) 3.65 0.82 0.07", "Zn 58 (4 O) 3.72 0.16 0.01", "O 150 (GaZn3) 3.74 0.42 -0.11", "O 129 (In4) 3.77 -0.39 0.06", "In 28 (6 O) 3.91 -0.01 -0.28", "O 158 (In3Ga) 3.97 -0.02 -0.24", "O 92 (In2Ga2Zn) 4.00 -0.11 -0.14"]}, "initial-state_shifts_in_r²SCAN_of_the_cell's_98_O_other_than_a_hydroxyl's": {"mean_change_from_the_perfect_film_of_the_14_within_4_Å_eV": -0.16, "greatest_eV": {"here": 0.98, "at_the_same_sites_in_the_perfect_film": 0.82}, "number_over_+0.8_eV": {"here": 2, "at_the_same_sites_in_the_perfect_film": 1}}, "rough_addition_to_the_shifts_beside_the_defect_if_it_were_alone,_with_no_background_or_free_carriers,_as_a_point_charge_in_the_film's_calculated_static_permittivity_eV": -0.19, "mean_seconds_for_one_hole_on_16_vCPUs,_with_the_last_two_starting_from_r²SCAN's_orbitals": {"the start in PBEsol": 256, "r²SCAN": 440, "LAK": 468, "HSE06": 2616}, "run_times": ["r²SCAN ground state, with core levels and field gradients, in VASP, 2 runs (171 to 172 atoms): 604 to 772 s each on 16 vCPUs (AMD EPYC, Intel Xeon).", "single points with a core hole in r²SCAN, then LAK, then HSE06, in VASP, 3 runs (172 atoms): 3,291 to 4,373 s each on 16 vCPUs (AMD EPYC, Intel Xeon).", "LAK ground state, with core levels and field gradients, in VASP (172 atoms): 816 s on 16 vCPUs (AMD EPYC).", "HSE06 ground state, with core levels and field gradients, in VASP (172 atoms): 4,041 s on 16 vCPUs (Intel Xeon)."]}